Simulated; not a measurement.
{"material": "GaN with Be on 16.7% of the cation sites and Hf on 16.7% of the cation sites, stress-free", "series": ["GaN with 8 X on cation sites and 8 Hf on cation sites, in a cell of 48 formula units, stress-free: the element X changes", "GaN with 8 Be on cation sites and 8 X on cation sites, in a cell of 48 formula units, stress-free: the element X changes", "GaN with n Be on cation sites and n Hf on cation sites, in a cell of 48 formula units, stress-free: the number n changes"], "method": "Plane-wave PAW DFT in our DFT code, with static nuclei, in a neutral periodic cell of 48 formula units, Ga32Be8Hf8N48. Structures were searched with the learned potential PET-MAD, which also proposed the steps, and relaxed on r²SCAN+rVV10's forces at the k-point (¼, ¼, ¼). Values in r²SCAN, PBEsol and LDA are each relaxed again in that functional, on its own lattice, and HSE06's are single points on the r²SCAN+rVV10 structures. Energies, gaps and charges are taken on four k-points that include Γ, after a search for lower electronic states, which also tries spin in the main method, and in the others if the gap is narrow. A gap is between the last filled and the first empty level there, a defect's included. The smooth cutoff is centred at 570 eV, or 510 eV in HSE06. The cell's size and c/a are free, and it keeps its hexagonal or cubic shape. The cations are in one fixed quasi-random arrangement. Coordinations are Hoppe's effective ones, with their weighted bond lengths. The layered structure is the wurtzite's own cell, relaxed with each column's mean buckling held at zero, so it needn't be a minimum. Rock salt and zinc blende have a quasi-random arrangement of their own. Two cells' levels are lined up by the mean electrostatic potential at their N atoms. There is no vibrational, surface or interface energy.", "known_errors": ["The checks against measurements give mean differences, for r²SCAN+rVV10 unless another method is named. Our marks were set beforehand. A value's is in brackets, and changes between compositions or stresses have to be within 50% of their size, with 80% going the right way.", "The lattice constant a, against AlScN and GaScN films: 0.8% off on 13 values (mark 1%); the changes are 31% off; 9 of 9 go the right way. This met our marks.", "The ratio c/a, against AlScN, AlBN, GaScN and ZnMgO films: 0.9% off on 20 values (mark 1.5%); the changes are 33% off; 12 of 12 go the right way. This met our marks.", "The HSE06 gap, against AlScN, AlBN, AlYN and ZnMgO films: 12% off on 13 values (mark 10%); the changes are 39% off; 7 of 8 go the right way. This missed our marks.", "The dopant's share past which rock salt is lower than wurtzite, against where it first appears in films: 33% off on 4 values (mark 25%). This missed our marks. It's 49% against 35 to 40% in AlScN, 37% against 58% in ZnMgO, and 19% against 30% in AlCrN.", "Other dopants weren't checked, nor the effects of vacancies or strain.", "VASP's r²SCAN+rVV10 differs by 1% on 7 energies (of 339 meV per formula unit on average).", "In undoped crystals, on 33 energies (of 350 meV per formula unit on average), the differences from the RPA are 3% for r²SCAN+rVV10, 5% for r²SCAN, 9% for PBEsol, 6% for LDA and 4% for HSE06.", "A doped cell's stress-free phases are searched twice, the second time harder. So a lower form may remain.", "Another quasi-random arrangement of the dopants changed 36 energies between phases by 5% on average, and 27 meV per formula unit at most."], "doubts": ["Some of these results are doubtful; see the notes after them."], "energy_over_the_wurtzite_phase_meV_per_formula_unit": {"layered hexagonal (held flat)": {"r²SCAN+rVV10": 295.0, "r²SCAN": 297.9, "PBEsol": 278.3, "LDA": 289.0, "HSE06": 291.7, "methods_agree_on_the_sign": "yes"}, "rock salt": {"r²SCAN+rVV10": 554.1, "PBEsol": 525.2, "LDA": 534.4, "HSE06": 586.1, "methods_agree_on_the_sign": "yes among these, but there is no value in r²SCAN"}, "zinc blende": {"r²SCAN+rVV10": 22.0, "r²SCAN": 21.9, "PBEsol": 19.0, "LDA": 18.6, "HSE06": 28.5, "methods_agree_on_the_sign": "yes"}}, "lowest_of_these": {"r²SCAN+rVV10": "wurtzite", "r²SCAN": "wurtzite", "PBEsol": "wurtzite", "LDA": "wurtzite", "HSE06": "wurtzite"}, "changes": {"from": "GaN, stress-free", "the layered hexagonal (held flat) phase's energy over the wurtzite phase's, in meV per formula unit": {"r²SCAN+rVV10": -195.2, "r²SCAN": -197.5, "PBEsol": -189.8, "LDA": -198.0, "HSE06": -198.0, "methods_agree_on_the_sign": "yes"}, "the rock salt phase's energy over the wurtzite phase's, in meV per formula unit": {"r²SCAN+rVV10": -337.2, "PBEsol": -335.3, "LDA": -346.2, "HSE06": -369.0, "methods_agree_on_the_sign": "yes among these, but there is no value in r²SCAN"}, "the zinc blende phase's energy over the wurtzite phase's, in meV per formula unit": {"r²SCAN+rVV10": 8.3, "r²SCAN": 7.9, "PBEsol": 7.4, "LDA": 7.8, "HSE06": 9.6, "methods_agree_on_the_sign": "yes"}, "the wurtzite phase's gap, in eV": {"r²SCAN+rVV10": 0.13, "r²SCAN": 0.14, "PBEsol": 0.15, "LDA": 0.07, "HSE06": 0.02, "methods_agree_on_the_sign": "too close to tell"}, "the wurtzite phase's last filled and first empty levels, in eV": {"HSE06": [0.0, 0.01]}}, "phases": {"wurtzite": {"search": "PET-MAD relaxed 51 starts, of which 51 kept this phase, and r²SCAN+rVV10 refined 3.", "r²SCAN+rVV10": {"a_A": 3.2, "c_A": 5.075, "c_over_a": 1.586, "mean_u": 0.3834, "least_and_most_buckling_of_a_column_A": [0.41, 0.77], "volume_per_cation_site_A3": 22.5, "by_element": {"Ga": {"coordination": 4.0, "bond_A": 1.948, "bader_charge_e": 1.64}, "Be": {"coordination": 3.8, "bond_A": 1.814, "bader_charge_e": 1.73}, "Hf": {"coordination": 4.0, "bond_A": 2.043, "bader_charge_e": 2.33}, "N": {"coordination": 3.9, "bond_A": 1.936, "bader_charge_e": -1.77}}}, "r²SCAN": {"a_A": 3.207, "c_A": 5.087}, "PBEsol": {"a_A": 3.202, "c_A": 5.078}, "LDA": {"a_A": 3.173, "c_A": 5.032}, "gap_eV": {"r²SCAN+rVV10": 2.5, "r²SCAN": 2.5, "PBEsol": 2.04, "LDA": 2.2, "HSE06": 3.28}}, "layered hexagonal (held flat)": {"r²SCAN+rVV10": {"a_A": 3.297, "c_A": 4.739, "c_over_a": 1.437, "mean_u": 0.5, "least_and_most_buckling_of_a_column_A": [0.0, 0.0], "volume_per_cation_site_A3": 22.3, "by_element": {"Ga": {"coordination": 3.6, "bond_A": 1.941, "bader_charge_e": 1.68}, "Be": {"coordination": 3.0, "bond_A": 1.758, "bader_charge_e": 1.74}, "Hf": {"coordination": 4.3, "bond_A": 2.071, "bader_charge_e": 2.36}, "N": {"coordination": 3.3, "bond_A": 1.917, "bader_charge_e": -1.8}}}, "r²SCAN": {"a_A": 3.297, "c_A": 4.782}, "PBEsol": {"a_A": 3.303, "c_A": 4.726}, "LDA": {"a_A": 3.276, "c_A": 4.676}, "gap_eV": {"r²SCAN+rVV10": 1.6, "r²SCAN": 1.61, "PBEsol": 1.18, "LDA": 1.35, "HSE06": 2.37}, "last_filled_and_first_empty_levels'_shifts_from_the_wurtzite_phase_eV": {"HSE06": [0.92, 0.01]}}, "rock salt": {"search": "PET-MAD relaxed 51 starts, of which 44 kept this phase, and r²SCAN+rVV10 refined 4.", "r²SCAN+rVV10": {"a_A": 4.279, "volume_per_cation_site_A3": 19.59, "by_element": {"Ga": {"coordination": 5.5, "bond_A": 2.098, "bader_charge_e": 1.72}, "Hf": {"coordination": 5.7, "bond_A": 2.167, "bader_charge_e": 2.44}, "Be": {"coordination": 3.0, "bond_A": 1.706, "bader_charge_e": 1.73}, "N": {"coordination": 4.4, "bond_A": 2.014, "bader_charge_e": -1.84}}}, "PBEsol": {"a_A": 4.28}, "LDA": {"a_A": 4.241}, "gap_eV": {"r²SCAN+rVV10": 2.48, "PBEsol": 1.91, "LDA": 1.97, "HSE06": 3.23}, "last_filled_and_first_empty_levels'_shifts_from_the_wurtzite_phase_eV": {"HSE06": [0.03, -0.02]}}, "zinc blende": {"search": "PET-MAD relaxed 51 starts, of which 51 kept this phase, and r²SCAN+rVV10 refined 2.", "r²SCAN+rVV10": {"a_A": 4.484, "volume_per_cation_site_A3": 22.54, "by_element": {"Ga": {"coordination": 4.0, "bond_A": 1.949, "bader_charge_e": 1.62}, "Hf": {"coordination": 4.0, "bond_A": 2.034, "bader_charge_e": 2.31}, "Be": {"coordination": 3.8, "bond_A": 1.818, "bader_charge_e": 1.73}, "N": {"coordination": 3.9, "bond_A": 1.938, "bader_charge_e": -1.76}}}, "r²SCAN": {"a_A": 4.494}, "PBEsol": {"a_A": 4.487}, "LDA": {"a_A": 4.447}, "gap_eV": {"r²SCAN+rVV10": 2.73, "r²SCAN": 2.73, "PBEsol": 2.25, "LDA": 2.4, "HSE06": 3.48}, "last_filled_and_first_empty_levels'_shifts_from_the_wurtzite_phase_eV": {"HSE06": [-0.29, -0.09]}}}, "r²SCAN+rVV10_structure_of_the_wurtzite_phase": {"cell_A": [[9.6, 0.0, 0.0], [0.0, 11.085, 0.0], [0.0, 0.0, 10.149]], "fractional_positions": {"Ga": "0.9908 0.9991 0.9986; 0.1715 0.2385 0.0029; 0.0073 0.1661 0.2517; 0.9967 0.0015 0.5013; 0.1719 0.2396 0.5034; 0.0055 0.1681 0.7508; 0.1812 0.4089 0.7487; 0.0006 0.6723 0.2485; 0.1700 0.9286 0.2475; 0.0038 0.4951 0.5065; 0.9885 0.6669 0.7504; 0.1764 0.9426 0.7515; 0.3302 0.1653 0.2519; 0.4949 0.4019 0.2497; 0.4972 0.2385 0.5196; 0.3404 0.4944 0.9963; 0.5076 0.7675 0.9877; 0.4929 0.9317 0.2483; 0.5022 0.7634 0.5124; 0.4898 0.9264 0.7562; 0.8296 0.2348 0.9984; 0.6613 0.1568 0.2491; 0.6615 0.9972 0.4997; 0.8314 0.2436 0.5047; 0.6655 0.1597 0.7492; 0.8246 0.4121 0.7499; 0.6601 0.5058 0.9895; 0.8320 0.9226 0.2426; 0.6652 0.4990 0.5134; 0.8296 0.7540 0.5025; 0.6596 0.6679 0.7579; 0.8275 0.9168 0.7627", "Be": "0.1731 0.4046 0.2538; 0.3359 0.0062 0.9989; 0.3403 0.0108 0.5074; 0.3295 0.1623 0.7507; 0.5019 0.4166 0.7558; 0.3506 0.6583 0.7615; 0.6652 0.9921 0.0012; 0.8283 0.7608 0.9996", "Hf": "0.0024 0.4981 0.9916; 0.1669 0.7608 0.9620; 0.1714 0.7610 0.5198; 0.4981 0.2385 0.9706; 0.3271 0.6647 0.2322; 0.3372 0.4942 0.5031; 0.8368 0.4112 0.2497; 0.6683 0.6728 0.2388", "N": "0.0002 0.0033 0.1905; 0.1663 0.2584 0.1946; 0.9987 0.1668 0.4420; 0.1625 0.4099 0.4330; 0.9956 0.9997 0.6922; 0.1769 0.2440 0.6928; 0.9997 0.1675 0.9413; 0.1779 0.4088 0.9384; 0.0138 0.5011 0.1935; 0.1577 0.7592 0.1777; 0.0007 0.6666 0.4446; 0.1714 0.9272 0.4418; 0.0009 0.4963 0.7005; 0.1715 0.7509 0.7238; 0.9782 0.6734 0.9416; 0.1732 0.9385 0.9417; 0.3301 0.0057 0.1759; 0.5000 0.2434 0.1805; 0.3373 0.1588 0.4424; 0.5112 0.4058 0.4409; 0.3365 0.0145 0.6779; 0.4946 0.2545 0.7126; 0.3226 0.1516 0.9285; 0.5027 0.4214 0.9294; 0.3263 0.4837 0.1955; 0.4960 0.7623 0.1853; 0.3373 0.6712 0.4362; 0.4883 0.9234 0.4417; 0.3431 0.5063 0.7003; 0.4879 0.7479 0.7010; 0.3469 0.6627 0.9442; 0.4963 0.9323 0.9460; 0.6643 0.9971 0.1804; 0.8319 0.2387 0.1912; 0.6648 0.1649 0.4421; 0.8329 0.4169 0.4500; 0.6651 0.9954 0.6881; 0.8333 0.2474 0.6934; 0.6763 0.1433 0.9402; 0.8236 0.4078 0.9476; 0.6582 0.4942 0.1870; 0.8427 0.7554 0.1805; 0.6629 0.6667 0.4426; 0.8314 0.9163 0.4362; 0.6569 0.4973 0.7014; 0.8268 0.7500 0.6902; 0.6764 0.6756 0.9527; 0.8238 0.9101 0.9509"}}, "notes_on_the_results": {"doubts": ["In r²SCAN, the rock salt phase distorted past our own limit of 0.40 Å rms. It ended 0.84 Å rms from that lattice's sites.", "In the r²SCAN+rVV10 relaxation's own k-point and electronic state, the zinc blende phase lies at 19.4 meV per formula unit, and not 22.0."]}, "run_times": ["one phase's search with PET-MAD, and its r²SCAN+rVV10 relaxations in our DFT code, 6 runs (96 atoms): 98 to 399 s each on 8 vCPUs (AMD EPYC, AMD EPYC 9755, Intel Xeon).", "one route's r²SCAN+rVV10 relaxations and elastic bands in our DFT code, with starts and steps from PET-MAD (96 atoms): 1,054 s on 8 vCPUs (AMD EPYC 9755).", "r²SCAN+rVV10 single points in our DFT code, with a search for lower electronic states and Bader charges (96 atoms): 1,242 s on 8 vCPUs (AMD EPYC 9755).", "the phases, bands and saddle relaxed again in r²SCAN, in our DFT code, with steps from PET-MAD (96 atoms): 1,002 s on 8 vCPUs (AMD EPYC 9755).", "r²SCAN single points in our DFT code, with a search for lower electronic states (96 atoms): 355 s on 8 vCPUs (AMD EPYC 9755).", "the phases, bands and saddle relaxed again in PBEsol, in our DFT code, with steps from PET-MAD (96 atoms): 594 s on 8 vCPUs (AMD EPYC 9755).", "PBEsol single points in our DFT code, with a search for lower electronic states (96 atoms): 135 s on 8 vCPUs (AMD EPYC 9755).", "the phases, bands and saddle relaxed again in LDA, in our DFT code, with steps from PET-MAD (96 atoms): 542 s on 8 vCPUs (AMD EPYC 9755).", "LDA single points in our DFT code, with a search for lower electronic states (96 atoms): 92 s on 8 vCPUs (AMD EPYC 9755).", "HSE06 single points in our DFT code, with a search for lower electronic states (96 atoms): 47 s on one H100."]}